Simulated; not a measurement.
{"formula": "CrP3O9", "space_group": "P2_1/c", "property": "band gap", "method": {"name": "HSE06, without phonons or spin–orbit coupling", "program": "dft", "known_error": "In our tests on 44 magnetic insulators of 3d metals, HSE06 missed the measured gap, mostly an edge of absorption, by 0.7 eV on average, and was usually too wide."}, "notes": ["Excitations within a partly filled d shell can absorb light far below this gap.", "Coordinates of k are in the reciprocal axes of the conventional cell.", "The remaining notes are on the crystal's structure and ground state.", "r²SCAN+U can choose the wrong magnetic order, or give one to a crystal that really has none."], "caution": "The crystal's structure or ground state is in some doubt; see the notes after the results.", "structure": {"cell": {"a": 6.249, "b": 15.288, "c": 8.342, "beta": 105.94}, "sites": [["Cr", "4e", 0.1181, 0.1371, 0.376], ["P", "4e", 0.1498, 0.0444, 0.7208], ["P", "4e", 0.2067, 0.1609, 0.0161], ["P", "4e", 0.4126, 0.6127, 0.208], ["O", "4e", 0.0531, 0.0111, 0.3397], ["O", "4e", 0.0666, 0.1533, 0.1339], ["O", "4e", 0.1621, 0.0744, 0.9051], ["O", "4e", 0.1729, 0.1221, 0.6193], ["O", "4e", 0.183, 0.2377, 0.9047], ["O", "4e", 0.1976, 0.6595, 0.1442], ["O", "4e", 0.3698, 0.5138, 0.2536], ["O", "4e", 0.4339, 0.1124, 0.4002], ["O", "4e", 0.4648, 0.1518, 0.113]], "relaxed_in": "r²SCAN+U (U = 1 eV on Cr)", "starting_structure": "a measured one from the Crystallography Open Database"}, "values": {"band_gap_eV": 5.34, "gap_type": "direct", "valence_top_at": "zone-boundary point k = (0, 0.5, 0)", "conduction_bottom_at": "zone-boundary point k = (0, 0.5, 0)", "least_direct_gap_eV": 5.34, "sizes_of_the_largest_moments_within_atomic_spheres_μB": {"Cr": 2.45}}, "ground_state": {"method": "r²SCAN+U", "program": "dft", "energy_above_hull_meV_per_atom": 0, "band_gap_eV": 3.73, "magnetic_order": "antiferromagnetic", "kind_of_order_is_decided_in_this_method": false}, "notes_on_the_results": {"notes": ["The valence bands are as high at the zone-boundary point k = (0, 0, 0.5), to within 0.01 eV.", "The remaining notes are on the crystal's structure and ground state.", "The magnetic order is undecided, since the lowest states are too close to rank with confidence.", "The gap depends on the order: in r²SCAN+U and on the same k-points, another state, with a net moment of 3.0 μB per formula unit, has a gap that is 0.07 eV narrower."]}, "run_times": {"this_property": ["HSE06 single point with band energies (52 atoms, 10 k-points, bands at 7 k-points, spin-polarised): 2.0 min on 32 vCPUs (AMD EPYC)."]}}